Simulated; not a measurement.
{"formula": "La2Ni3PtSn4", "space_group": "P-4m2", "property": "electric field gradients and quadrupole couplings", "method": {"name": "r²SCAN", "program": "our DFT code", "known_error": "These runs use's own PAW data, which differ from the ground state's."}, "notes": ["The gradients are for atoms at rest. Vzz is the tensor's principal value of largest size. A coupling is the size of eQVzz/h, for the isotope's tabulated quadrupole moment Q (Stone, IAEA, INDC(NDS)-0833, 2021). A site's number counts its element's sites in the structure's order.", "Spin–orbit coupling is left out, which can move the gradients at and beside Pt and Sn. In our tests it moved some heavy elements' by next to nothing, and Bi's in Bi₂Se₃ by over half.", "We haven't compared a gradient at Pt with measurement, so the known error doesn't cover it."], "caution": "Some of these results are doubtful; see the notes after them.", "structure": {"cell": {"a": 4.507, "c": 10.281}, "sites": [["La", "2g", 0, 0.5, 0.2438], ["Ni", "1a", 0, 0, 0], ["Ni", "2g", 0, 0.5, 0.6215], ["Pt", "1b", 0.5, 0.5, 0], ["Sn", "1c", 0.5, 0.5, 0.5], ["Sn", "1d", 0, 0, 0.5], ["Sn", "2g", 0, 0.5, 0.8659]], "relaxed_in": "r²SCAN", "starting_structure": "a calculated one from the Alexandria database"}, "values": {"sites": {"La": {"Vzz_1e21_V_per_m2": 2.26, "asymmetry": 0.6, "isotope": "139La", "quadrupole_coupling_size_MHz": 11.3, "highest_NQR_line_MHz": 2.32}, "Ni1": {"Vzz_1e21_V_per_m2": 0.51, "asymmetry": 0.0, "isotope": "61Ni", "quadrupole_coupling_size_MHz": 1.98, "highest_NQR_line_MHz": 0.991}, "Ni2": {"Vzz_1e21_V_per_m2": -1.48, "asymmetry": 0.05, "isotope": "61Ni", "quadrupole_coupling_size_MHz": 5.81, "highest_NQR_line_MHz": 2.9}, "Pt": {"Vzz_1e21_V_per_m2": -2.06, "asymmetry": 0.0, "Vzz_axis": "along c"}, "Sn1": {"Vzz_1e21_V_per_m2": -12.8, "asymmetry": 0.0}, "Sn2": {"Vzz_1e21_V_per_m2": -13.0, "asymmetry": 0.0}, "Sn3": {"Vzz_1e21_V_per_m2": 0.81, "asymmetry": 0.2}}}, "ground_state": {"method": "r²SCAN", "program": "our DFT code", "energy_above_hull_meV_per_atom": 18, "magnetic_order": "none"}, "notes_on_the_results": {"notes": ["At Pt, a coarser mesh of k-points changes the gradient by 7%.", "By Löwdin's projections in our DFT code, Pt's d orbitals hold 9.08 electrons, and dxy + dx²−y² − (dxz + dyz)/2 − dz² is +0.01, with z along the axis of Vzz. These counts move charge from anions to cations, so they compare only between sites with like neighbours, and to about 0.03 electron. A positive imbalance makes Vzz more positive, but uneven p orbitals, which aren't counted, often outweigh it.", "The gradient at Pt is what is left of large parts that cancel.", "The gradient at Ni1 and Ni2 is less sure than the known error says. In our repeats of gradients over 0.3 × 10²¹ V/m² that passed our other checks, our DFT code's and VASP's sizes differed by over a quarter at 17 of 48 sites of Ni, against 4% of the sites of most other elements.", "At La, Ni1, Ni2, Sn1, Sn2 and Sn3, a coarser mesh of k-points may change the gradient by up to a quarter, or by 0.04 × 10²¹ V/m² where it is small."]}, "run_times": {"this_property": ["Our DFT code, r²SCAN single point with electric field gradients (10 atoms, 1,960 k-points): 2.9 min on 4 vCPUs (Intel Xeon).", "Our DFT code, r²SCAN single point with electric field gradients on a coarser k-mesh as a check (10 atoms, 968 k-points): 2.2 min on 4 vCPUs (Intel Xeon).", "Our DFT code, r²SCAN single point (10 atoms, 432 k-points): 65 s on 4 vCPUs (AMD EPYC).", "Together these used 25 vCPU-minutes."]}}